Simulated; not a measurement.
{"formula": "VP2", "space_group": "C2/m", "property": "electron–phonon coupling and superconductivity", "method": {"name": "An attempt at harmonic phonons and their coupling to the electrons by linear response in r²SCAN, without spin–orbit coupling, and then at the isotropic Eliashberg equations, with an assumed μ* of 0.13, the conventional value (arXiv:cond-mat/9604124), which we take at the phonons' root mean square energy", "program": "dft"}, "notes": ["The DFT code relaxed the crystal again in r²SCAN, where its volume is the same. Linear response gave its harmonic phonons and their coupling to the electrons, on a mesh that stands for a supercell 12 Å wide. The electrons' smearing of 0.4 eV, with which the phonons were calculated, can hide a weak charge-density wave. For the sums over the Fermi surface, the phonons and their coupling were interpolated onto a much denser mesh."], "caution": "Some of these results are doubtful; see the notes after them.", "values": {"electron_phonon_coupling_lambda": null, "superconducting_temperature_K": null}, "structure": {"cell": {"a": 8.41, "b": 3.111, "c": 7.157, "beta": 119.19}, "sites": [["V", "4i", 0.1564, 0, 0.1983], ["P", "4i", 0.1428, 0, 0.5302], ["P", "4i", 0.3992, 0, 0.0968]], "relaxed_in": "r²SCAN", "starting_structure": "a calculated one from the Materials Project"}, "ground_state": {"method": "r²SCAN", "program": "dft", "energy_above_hull_meV_per_atom": 0, "magnetic_order": "none"}, "notes_on_the_results": {"notes": ["No value is given. It is a semimetal or a poor metal, with a plasma energy of 1.2 eV in r²SCAN, whose few carriers depend too much on the functional and the mesh.", "The run's numbers follow all the same. They may be far off.", "Coupling: λ = 0.10, with 0.10 states per eV per atom at r²SCAN's Fermi level. The phonons that couple have a logarithmic mean of 29.2 meV and a root mean square of 35.9 meV, so λ⟨ω²⟩ = 132 meV². That product goes inversely as the mass of the atoms that move, so it weighs light atoms most, and compares the strength of scattering only between crystals of like masses. The highest phonon is 58.6 meV.", "Phonons under 34.1 meV give half of λ. By wavevector, the 8% of the zone that couples most strongly gives half. The three lowest of the 18 branches give 22%. By the atoms that move, V gives 0.04 and P gives 0.07.", "Transition: the isotropic Eliashberg equations give none down to 0.1 K with an assumed repulsion of μ* = 0.13, or even 0.10.", "The coupling makes the electrons 1 + λ = 1.10 times as heavy, and with that their heat capacity over the temperature is γ = 0.80 mJ/(mol K²) per formula unit. The bands alone give a plasma energy of E = 1.2 eV and a Fermi speed of v = 0.27 × 10⁶ m/s, in the mean over directions. With no isotropic transition, no gap, penetration depth or coherence length is given.", "With an eighth of the points on the mesh for the Fermi surface, λ comes out 1% lower. The full mesh's density of states is within 3% of the converged one. The phonons' own mesh wasn't refined. At q = (0, 0, 0.5), q = (0.5, 0.5, 0) and q = (1, 0, −0.5) in the reciprocal axes of the cell that is given, where a distortion would double the primitive cell, the phonons are merely interpolated, so an instability there could be missed."], "on_the_method": {"known_error": "In our tests on 39 superconductors it gave 0.3 to 5.5 times the measured transition temperature, and typically 1.3 times, on 20 its λ was typically 1.5 times the value inferred from experiment, and a few metals that hardly superconduct, or don't, got transitions of up to 12 K. Those runs had passed the checks that this one failed."}}, "run_times": {"this_property": ["r²SCAN single point, 2 runs (6 atoms): 7 s (108 k-points) and 8 s (1,080 k-points) on 4 vCPUs.", "r²SCAN relaxation (6 atoms, 480 k-points, 3 steps): 6 s on 16 vCPUs (AMD EPYC).", "r²SCAN DFPT electron–phonon coupling with its ground state, Boltzmann resistivity and Eliashberg equations (6 atoms, 648 k-points, 24-point q-mesh, 12,288-point fine k- and q-mesh): 46 min on 60 vCPUs (Intel Xeon).", "Together these used 46 vCPU-hours."]}}